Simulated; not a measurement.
{"property": "adsorption energy", "adsorbate": "OH", "adsorbate_name": "hydroxyl radical", "adsorbate_formula": "HO", "surface": "bare tetragonal W₂N(001), of the β-Mo₂N type", "series": ["Adsorption of OHx on bare tetragonal W₂N(001), of the β-Mo₂N type, changing the number of H", "Adsorption of the radicals CH3, NH2, OH and F on bare tetragonal W₂N(001), of the β-Mo₂N type, changing the element", "Adsorption of OH on the bare (100) faces of cubic nitrides and carbides, changing the compound"], "definition": "The energy of the slab with one adsorbate, less those of the relaxed clean slab and the free adsorbate, so that a negative one means binding. It has no zero-point, thermal or spin–orbit term.", "method": "Plane-wave PAW DFT, with a dipole correction and Gaussian smearing of 0.2 eV, extrapolated to none. r²SCAN+rVV10 relaxed the slabs at a cutoff of 570 eV with a shifted 2×2 mesh, and their energies are single points with a Γ-centred 3×3 mesh. rev-vdW-DF2, vdW-DF2 and RPBE each relaxed the lowest structure and its references again, with no search of its own (so a looser form may be lower in it) and with the slab scaled to its own lattice, at 510 eV (570 for vdW-DF2). The free adsorbate is in a box, at Γ with 0.01 eV of smearing. The DFT code's cutoffs are the middle of a smooth edge, and its single points have its search for lower electronic states. The slab's runs have no spin, and that with the adsorbate was tested for a magnetic state.", "slab": "The slab was cut from the bulk crystal, with 4 atomic layers. The lowest 2 are held at the bulk's places. The best arrangements from annealing with the learned potential PET-MAD-S were at most 0.01 eV lower in DFT. Its cell has 64 W and 32 N, and one adsorbate on one side, which is 0.68 per nm².", "search": "The learned potential PET-MAD with D3 and another learned potential proposed poses from 208 starts and 24 further moves. DFT took a few steps in 10 trials, and went on to relax 4. The search was for the whole molecule, and didn't look for its reactions, whose products may lie much lower. Starts were put in contact, so a barrier may lie between the gas and a structure here.", "known_errors": "Against 5 measured energies of small molecules on RuO₂, IrO₂ and TiN, r²SCAN+rVV10 failed our check. It missed them by 0.47 eV on average (41% of their mean), mostly binding too strongly. The other methods' errors in the energies were 31% in rev-vdW-DF2, 17% in vdW-DF2 and 36% in RPBE. Against the RPA on its own structures, on Cu, Ru, Mo and TiN, r²SCAN+rVV10 bound molecules more strongly by 0.42 eV on average (44%, in 38 cases), and atoms and radicals by 0.45 eV (12%, in 17). rev-vdW-DF2 did so by 21% and 13%. In 70 random cases, two searches that were at least as thorough as this one differed by over 0.05 eV in five (by up to 1.2 eV, or about 50%), and in a sixth only one of them found a minimum with the molecule whole. So a lower structure is missed in a few per cent or more. In 25 cases, 1.3 to 2 times the area moved the energy by 0.02 eV on average (1%), and 0.19 at most. On ten metallic faces two more held layers moved CO's and O's energies by 0.06 eV on average (2%), and by 0.13 at most.", "notes": ["This ordered crystal is a model of the cubic phase, whose N atoms are disordered.", "Relaxed again without the adsorbate, the slab ended 0.60 eV below its first form in r²SCAN+rVV10, and the energies count from that lower one. The search was then made again on the lowered slab, and its counts are of that second one.", "The energies here count from a higher, metastable form."], "doubts": ["Some of these results are doubtful; see the notes after them."], "adsorption_energy_eV": {"r²SCAN+rVV10": -4.3, "rev-vdW-DF2": -4.29, "vdW-DF2": null, "RPBE": -3.73}, "why_null": {"vdW-DF2": "The slab doesn't keep its form in that functional, where atoms of the clean one moved by up to 0.9 Å."}, "agreement": "The 3 functionals agree on the sign. They span 0.57 eV, or 13% of r²SCAN+rVV10's value.", "in_r²SCAN+rVV10": {"geometry": {"about": "A bond here is a distance within 0.4 Å of the sum of two covalent radii, or 0.3 Å with H.", "binding": "Its O is bonded to 2 W of the surface. Within the slab 5 W–N bonds opened and 2 W–N bonds formed.", "bonds_to_the_surface": {"adsorbate O to surface W (which had 3 N among its neighbours)": {"ang": [2.17], "bond_index_ICOBI": [0.45]}, "adsorbate O to surface W (which had 2 N among its neighbours)": {"ang": [2.22], "bond_index_ICOBI": [0.38]}}, "height_of_its_lowest_O_over_the_outermost_N_and_W_ang": 1.39, "its_most_changed_bonds_free_and_adsorbed_ang": {"O–H": [[0.973, 0.967]]}, "largest_move_in_the_slab_but_for_H_ang": {"N": 3.71}, "shortest_distance_to_its_periodic_images_ang": 11.39}, "parts_of_the_energy_eV": {"straining_the_slab": 0.31, "straining_the_adsorbate": 0.0, "joining_the_two_in_those_shapes": -4.61}, "rVV10's_term_within_the_whole_eV": -0.13, "bader_charges_e": {"net_on_the_adsorbate's_atoms": -0.64, "at_its_closest_bonds_before_and_after": {"surface W (which had 3 N among its neighbours)": [1.02, 1.26], "adsorbate O": [-0.56, -1.21], "surface W (which had 2 N among its neighbours)": [0.72, 0.99]}}, "dipole_of_the_free_adsorbate_debye": 1.64, "work_function_clean_and_covered_eV": [3.88, 3.77], "d_band_centre_of_the_clean_site_from_the_fermi_level_eV": {"W": -0.34}, "moments_muB": {"free_adsorbate": 1.0, "clean_slab": 0.0, "slab_with_the_adsorbate": 0.0, "of_which_on_the_adsorbate_by_hirshfeld": 0.0}, "vibrations": {"about": "Harmonic and unscaled. The slab is fixed. Modes against the surface are rough, and those under 100 cm⁻¹ aren't listed.", "free_per_cm": [3716], "adsorbed_per_cm": [3729, 799, 632, 429, 230, 208], "change_of_zero_point_energy_on_adsorption_eV": 0.14}, "other_relaxed_structures": [{"binding": "Its O is bonded to 2 W of the surface. Within the slab 5 W–N bonds opened and 3 W–N bonds formed.", "closest_bonds": ["adsorbate O to surface W (which had 3 N among its neighbours), 2.14 Å", "adsorbate O to surface W (which had 2 N among its neighbours), 2.26 Å"], "energy_from_the_same_zero_eV": -4.25}, {"binding": "Its O is bonded to 1 W of the surface.", "closest_bonds": ["adsorbate O to surface W (which had 3 N among its neighbours), 1.93 Å"], "energy_from_the_same_zero_eV": -4.15}], "structure": {"about": "In Å, from the slab's nearest atom, with z along the outward normal.", "cell_ang": [[12.103, 0.0, 0.0], [0.0, 12.103, 0.0], [0.0, 0.0, 23.0]], "adsorbate": ["O 0.29 -1.51 1.52", "H -0.44 -1.52 2.15"], "nearest_atoms_of_the_slab": ["W 0.00 0.00 0.00", "W -0.15 -2.92 -0.14", "N -1.74 -1.54 -0.04", "N 1.43 1.47 0.27", "W 2.92 -0.11 -0.18", "N 1.40 -4.52 0.25", "W 2.91 -3.11 -0.09", "W 1.35 -1.58 -1.81", "N -0.23 -0.10 -2.01", "W -3.07 -3.26 -0.14", "W -3.21 -3.11 -4.16", "N -1.99 -4.95 0.95", "W -4.71 -4.65 -2.03", "W -1.76 -1.66 -2.13"]}}, "as_the_other_functionals_relaxed_it": {"rev-vdW-DF2": {"lattice_longer_by_percent": 0.4, "binding": "Its O is bonded to 2 W of the surface.", "bond_from_its_O_to_W_ang": 2.16}, "RPBE": {"lattice_longer_by_percent": 1.2, "binding": "Its O is bonded to 2 W of the surface.", "bond_from_its_O_to_W_ang": 2.19}}, "orbital_levels_from_the_vacuum_eV": {"about": "An empty level within 1.2 eV of the vacuum is left out.", "r²SCAN+rVV10": {"free_adsorbate": {"highest_filled": -7.69, "lowest_empty": -5.34}}}, "notes_on_the_results": {"doubts": ["The clean slab wasn't at its lowest form, and may have lower ones still."]}, "runs_below": "They are those on the slab with its adsorbate, and any that ran out of memory. The references' had like inputs, and are left out with their warnings. The first steps were stopped after six on purpose, which the DFT code can call a failure.", "run_times": ["relaxations with a learned potential, and not DFT, 2 runs (98 atoms): 7 to 14 s each on one shared H100.", "search for poses with the learned potential PET-MAD-S 1.6.0 and D3, 2 runs (98 atoms): 708 to 762 s each on 16 vCPUs (AMD EPYC).", "r²SCAN+rVV10 first steps from several poses in the DFT code, 6 runs (98 atoms): 471 to 2,621 s each on 8 vCPUs (AMD EPYC, Intel Xeon).", "r²SCAN+rVV10 relaxation, 6 runs (98 atoms): 235 to 613 s each on 8 vCPUs (AMD EPYC, Intel Xeon).", "r²SCAN+rVV10 forces at displaced structures, for vibrations, in the DFT code, 2 runs (98 atoms): 973 to 1,691 s each on 8 vCPUs (AMD EPYC, Intel Xeon).", "r²SCAN+rVV10 single point, 2 runs (98 atoms): 2,886 to 4,062 s each on 32 vCPUs (AMD EPYC, Intel Xeon).", "r²SCAN+rVV10 single point, 5 runs (98 atoms): 228 to 544 s each on 16 vCPUs (AMD EPYC, Intel Xeon).", "rev-vdW-DF2 relaxation (98 atoms): 239 s on 8 vCPUs (AMD EPYC).", "rev-vdW-DF2 single point (98 atoms): 326 s on 16 vCPUs (Intel Xeon).", "vdW-DF2 relaxation (98 atoms): 412 s on 8 vCPUs (AMD EPYC).", "vdW-DF2 single point (98 atoms): 136 s on 16 vCPUs (Intel Xeon).", "RPBE relaxation (98 atoms): 364 s on 8 vCPUs (Intel Xeon).", "RPBE single point (98 atoms): 59 s on 16 vCPUs (AMD EPYC)."]}